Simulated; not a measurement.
{"formula": "MgSe", "space_group": "P6_3mc", "property": "lattice thermal conductivity", "of": {"temperature_K": 600}, "method": {"name": "the phonons' Boltzmann equation with three-phonon, four-phonon and isotope scattering, and wave-like tunnelling between branches, on forces from r²SCAN+rVV10", "program": "The DFT code, phono3py 4.13 and FourPhonon 1.3, with our own scripts for the force constants", "known_error": "In our tests near 300 K, some in PBEsol, crystals that were too anharmonic for this method or had imaginary modes came out at 0.3 to 4 times the measured value."}, "notes": ["Wavevectors q are in the reciprocal axes of the conventional cell.", "The remaining notes are on the crystal's structure and ground state.", "A real form can lie above another if it is made at high pressure or temperature. DFT can also misrank two forms, as r²SCAN puts rutile above anatase, and hcp Co above bcc.", "The gap in r²SCAN+rVV10 is typically 20 to 30% too narrow, by our tests."], "caution": "Some of these results are doubtful; see the notes after them.", "structure": {"cell": {"a": 4.208, "c": 6.791}, "sites": [["Mg", "2b", "1/3", "2/3", 0], ["Se", "2b", "1/3", "2/3", 0.3787]], "relaxed_in": "r²SCAN+rVV10", "starting_structure": "a calculated one from the Materials Project"}, "values": {"conductivity_W_per_m_K": null}, "ground_state": {"method": "r²SCAN+rVV10", "program": "dft", "energy_above_hull_meV_per_atom": 19, "magnetic_order": "none"}, "notes_on_the_results": {"notes": ["The conductivity isn't settled at 600 K, since in displacements as large as thermal motion's the cubic forces are 30.4% of the harmonic ones, and we trust this perturbation theory only up to 30%. The fitted force constants give no imaginary phonon.", "The solution itself came to 9.75 W/(m K), as a mean over directions. That and the figures below may be far off, and count as no values. In our tests, crystals that were too anharmonic mostly came out at 0.4 to 0.9 times their measured conductivities, but CuI at 4 times. The force constants were fitted to the forces in 108 randomly displaced supercells, with Born charges found by perturbation theory with r²SCAN.", "By direction, the solution came to 9.20 W/(m K) in the plane of a and b, and 10.9 along c.", "The heat capacity is 1.56 MJ/(m³ K). In displacements as large as classical thermal motion's, the cubic forces are 30% of the harmonic ones. The strongest bonds set that figure, which says little of a loosely held atom. Over all the modes, most of which carry little heat, the phonons' widths are on average 2.1% of their frequencies, and would be 0.8% without four-phonon scattering. Four-phonon collisions make 33% of the scattering of those that carry the heat.", "Half of the heat is carried by phonons below 59 cm⁻¹, and nine tenths below 106, in a spectrum that reaches 345 and whose widest gap runs from 171 to 266. Half is carried by free paths of over 35 nm, in modes that hold 3.4% of the heat capacity. Half is carried by phonons that are faster than 2.2 km/s, and half by those that live longer than 12 ps. These medians follow whichever modes still carry the heat, so more scattering can raise them.", "By frequency, in steps of 20 cm⁻¹ from zero, the shares of the heat are 9, 25, 17, 21, 17, 5 and 3%, with 4% above 140. By branch, counted from the lowest at each wavevector, the first 6 carry 20, 28, 25, 12, 12 and 2%, and the other 6 together 1%.", "These are the 8 modes with the largest shares of the heat on this mesh of 3,971 wavevectors, each with its number of equivalent wavevectors, its frequency, speed and lifetime, and their joint share: branch 3 at q = (1/19, 0, 0), ×6, 23 cm⁻¹, 4.7 km/s, 190 ps, 4.7%; branch 3 at q = (1/19, 0, 1/11), ×12, 31 cm⁻¹, 4.6 km/s, 100 ps, 4.2%; branch 2 at q = (1/19, 0, 1/11), ×12, 16 cm⁻¹, 2.8 km/s, 240 ps, 3.5%; branch 3 at q = (0, 0, 1/11), ×2, 24 cm⁻¹, 5.2 km/s, 240 ps, 2.5%; branch 2 at q = (1/19, 0, 0), ×6, 11 cm⁻¹, 2.2 km/s, 220 ps, 1.2%; branch 1 at q = (1/19, 0, 1/11), ×12, 14 cm⁻¹, 2.1 km/s, 130 ps, 1.2%; branch 1 at q = (1/19, 0, 0), ×6, 10 cm⁻¹, 2.1 km/s, 220 ps, 1.1%; branch 3 at q = (1/19, 1/19, 1/11), ×12, 44 cm⁻¹, 4.5 km/s, 31 ps, 1.0%. The modes nearest Γ also stand for the longer waves that the mesh misses, so their shares, and those of the lowest frequencies, depend on the mesh. The four-phonon rates are sampled at random, so the lifetime and share of a mode that is scattered mostly that way can be far off.", "It would be 59% higher without four-phonon scattering, 3% higher with one isotope of each element, and 3% lower by relaxation times, which treat every collision as resisting the flow. Tunnelling between modes gives 1% of it, or 0.07 W/(m K), which is left out of the shares of the heat above. Tunnelling isn't calculated again for any figure in grains, with one isotope or without four-phonon scattering. Our own correction for the longest sound waves, which phono3py's mesh samples poorly, gives 8% of the conductivity. In grains of 100 nm, whose walls scatter every phonon, it is 6.08 W/(m K), or 62% as much.", "A separate calculation of its harmonic spectrum, by frozen waves, found no imaginary mode at its own wavevectors.", "The remaining notes are on the crystal's structure and ground state.", "The crystal lies 19 meV per atom above another structure of this formula, a measured one (COD 9008673) in space group Fm-3m."]}, "run_times": {"this_property": ["Drawing of randomly displaced supercells: 1 s on 4 vCPUs (AMD EPYC).", "r²SCAN+rVV10 single point, 43 runs: from 12 s (24 atoms, 18 k-points) to 59 s (28 atoms, 16 k-points) on 16 vCPUs, summing to 16 min.", "r²SCAN+rVV10 single point, 67 runs: from 24 s (16 atoms, 18 k-points) to 2.0 min (28 atoms, 2×2×2 k-mesh) on 4 vCPUs, summing to 55 min.", "r²SCAN+rVV10 single point, 2 runs (32 atoms, 36 k-points): 4 to 5 s each on one H100 GPU.", "r²SCAN DFPT permittivity and Born charges with their ground state (4 atoms, 144 k-points, 144-point k-mesh for the field's response in a reduced basis): 90 s on 4 vCPUs (Intel Xeon).", "phono3py and FourPhonon, phonon Boltzmann transport with three-phonon scattering and randomly sampled four-phonon processes, after a fit of force constants to given forces (4 atoms, 3,971 three-phonon q-points): 3.6 min on 16 vCPUs (Intel Xeon).", "Together these used 9.1 vCPU-hours and 9 s of an H100."]}}